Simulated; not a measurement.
{"material": "amorphous Si₇₉B₂₁ oxide", "family": "silicate glasses and oxynitrides", "design": {"base": "Si", "second": "B", "second_percent": 21, "third": null, "third_percent": 0, "fourth": null, "fourth_percent": 0, "nitrogen": 0}, "nominal_atomic_percent": {"B": 7.25, "O": 65.46, "Si": 27.29}, "method": "One cell of this glass, which learned potentials quenched from the melt and DFT then relaxed. One cell's values scatter about the glass's. Springs kept the hot anions from pairing. So fast a quench leaves more disorder than a real glass has, and the composition may really crystallise or unmix. VASP then calculated the cells in r²SCAN+rVV10 at one k-point, without spin. A cell counts as relaxed if no force is over 0.15 eV/Å. A learned potential proposes how the ions follow a strain or a field, and directions in which it slides are pinned. That can leave one cell's modulus a fifth too high. The moduli are Voigt's averages, an upper bound. Neighbours are counted within 1.32 times the cation's usual distance to its three nearest anions, and their means are over the cations. The mean bond length averages each kind of bond's median. The formation energy is from the elements' crystals and molecules, whose runs had their own cutoff and k-meshes, with no correction. The electrons' responses are plain r²SCAN's. The spectrum is of independent electrons on a finer mesh, with the empty bands raised by HSE06's shift. Tauc's line is fitted where α is 30,000 to 200,000 per cm, and no gap is given where it ends well below the cells' lowest transitions. The index is at 633 nm, from ε∞ in a finite field, with that spectrum's dispersion.", "check_against_measurements": {"summary": "Against measurements on dense films and bulk glasses of oxides and oxynitrides, this method's mean error, and its root-mean-square error in a change, were: density 1% low and 5% (45 cases); Young's modulus 18% low and 21% (29 cases); index 1% high and 3% (34 cases); dielectric constant κ 3% low and 37% (76 cases); Tauc gap 13% low and 23% (31 cases, and 1 with no value). Over amorphous materials of all sorts, they were 1% high and 2% for 50 bond lengths, and 1% high and 13% for 53 coordination numbers. No formation energy or thermal conductivity was compared.", "properties": {"density": {"bar": "met", "least_change_taken_as_resolved": "12%"}, "Young's modulus": {"bar": "missed, with an error in a change of 21% (23% among films), against a bar of 11% and 64% for predicting no change", "least_change_taken_as_resolved": "26%"}, "refractive index": {"bar": "missed, with an error in a change of 4.1% among films, against a bar of 3.5% and 19% for predicting no change", "least_change_taken_as_resolved": "7%"}, "dielectric constant κ": {"bar": "missed, with an error in a change of 37% (45% among films), against a bar of 15% and 90% for predicting no change", "least_change_taken_as_resolved": "57%"}, "Tauc gap": {"bar": "missed, with an error in a change of 23%, against a bar of 9% and 39% for predicting no change", "least_change_taken_as_resolved": "26%"}, "mean bond length": {"bar": "missed, with an error in a change of 2.7% among films, against a bar of 2% and 22% for predicting no change", "least_change_taken_as_resolved": "4%"}, "mean coordination number": {"bar": "missed, with an error in a change of 13% (15% among films), against a bar of 10% and 69% for predicting no change", "least_change_taken_as_resolved": "17%"}}}, "caution": "Some of these results are doubtful; see the notes after them.", "atoms_in_the_cell": {"B": 8, "O": 66, "Si": 27}, "density_g_per_cm3": 2.199, "youngs_modulus_gpa": 51.348, "mean_coordination": 3.743, "mean_bond_length_angstrom": 1.576, "formation_energy_ev_per_atom": -2.883, "static_dielectric_constant": 3.738, "refractive_index": 1.472, "tauc_gap_ev": 8.384, "bulk_modulus_gpa": 31.545, "shear_modulus_gpa": 20.895, "electronic_dielectric_constant": 2.144, "hse06_gap_between_levels_at_gamma_ev": 7.209, "failures": [], "structure_from_the_learned_potential": {"cubic_cell_side_angstrom": 11.251, "positions_angstrom": {"B": [[2.941, 3.017, 2.755], [0.023, 3.969, 6.993], [2.219, 11.032, 9.008], [9.0, 1.175, 9.143], [11.056, 0.015, 4.497], [4.732, 0.783, 5.511], [6.004, 8.357, 8.283], [8.439, 3.608, 9.584]], "O": [[10.578, 3.534, 3.914], [4.093, 11.072, 4.802], [0.412, 5.24, 6.706], [4.819, 0.012, 2.155], [10.249, 1.245, 8.602], [10.97, 10.041, 5.121], [0.2, 5.561, 2.344], [2.11, 10.051, 6.161], [6.401, 3.841, 4.223], [1.829, 3.751, 3.0], [7.283, 10.456, 2.153], [4.313, 1.139, 6.772], [10.664, 1.143, 5.151], [5.846, 1.375, 4.991], [6.315, 9.547, 8.904], [11.075, 9.111, 10.249], [0.301, 9.236, 1.666], [7.6, 4.536, 9.029], [8.439, 11.207, 9.39], [8.371, 2.271, 4.801], [6.317, 0.902, 0.249], [5.147, 5.371, 8.241], [1.628, 0.868, 8.587], [5.262, 6.114, 4.98], [0.745, 3.207, 7.872], [6.663, 0.569, 7.601], [8.214, 2.278, 9.342], [3.467, 5.034, 0.482], [0.841, 7.736, 6.018], [0.495, 5.003, 11.018], [4.161, 3.574, 2.458], [2.849, 1.662, 2.81], [8.678, 8.443, 3.177], [0.461, 2.443, 10.349], [10.877, 3.186, 1.401], [8.265, 9.825, 7.175], [7.177, 5.108, 6.471], [9.097, 9.362, 0.722], [0.068, 9.596, 7.721], [1.831, 7.029, 0.653], [5.783, 5.566, 1.595], [4.874, 7.692, 2.904], [9.501, 7.851, 8.444], [6.877, 1.737, 2.662], [8.942, 7.738, 5.806], [0.325, 0.091, 3.237], [7.758, 6.117, 4.12], [6.913, 7.967, 1.251], [4.725, 7.945, 8.191], [10.451, 7.149, 0.58], [3.139, 6.448, 9.614], [2.24, 10.879, 1.39], [6.009, 3.086, 7.406], [7.004, 7.607, 7.699], [3.998, 8.473, 5.221], [0.73, 7.167, 8.552], [6.6, 8.374, 4.773], [2.784, 10.03, 9.409], [2.835, 6.321, 7.121], [4.962, 1.683, 9.321], [10.154, 3.413, 6.422], [3.714, 1.486, 0.294], [9.47, 3.965, 10.412], [2.23, 9.538, 3.594], [4.458, 7.484, 0.362], [5.497, 3.389, 0.118]], "Si": [[6.485, 4.561, 7.829], [6.346, 0.455, 1.818], [8.457, 8.22, 7.273], [0.435, 1.937, 8.821], [5.163, 7.659, 4.488], [7.975, 9.043, 1.828], [3.204, 6.54, 11.198], [8.051, 7.684, 4.454], [3.988, 6.506, 8.256], [5.153, 1.87, 10.897], [3.426, 0.67, 1.659], [10.912, 3.626, 11.093], [5.537, 7.182, 1.526], [5.479, 1.636, 7.801], [9.931, 2.584, 5.046], [10.565, 8.754, 0.489], [6.65, 5.249, 4.947], [3.121, 9.795, 4.929], [7.405, 10.595, 8.308], [10.984, 8.425, 8.794], [6.879, 2.3, 4.18], [1.257, 10.222, 2.486], [0.252, 3.973, 2.689], [1.23, 6.582, 7.111], [0.654, 9.341, 6.238], [4.759, 4.375, 1.18], [0.458, 6.192, 0.868]]}}, "structure_relaxed_by_dft": {"cubic_cell_side_angstrom": 11.28, "positions_angstrom": {"B": [[2.959, 3.011, 2.76], [0.018, 3.982, 6.998], [2.216, 11.068, 9.025], [9.018, 1.182, 9.16], [11.086, 0.019, 4.516], [4.75, 0.783, 5.538], [6.015, 8.391, 8.291], [8.455, 3.623, 9.613]], "O": [[10.605, 3.535, 3.917], [4.116, 11.093, 4.83], [0.416, 5.254, 6.726], [4.839, 11.266, 2.152], [10.271, 1.249, 8.616], [11.003, 10.077, 5.151], [0.223, 5.559, 2.343], [2.118, 10.07, 6.176], [6.419, 3.857, 4.233], [1.826, 3.719, 2.99], [7.31, 10.479, 2.155], [4.332, 1.135, 6.806], [10.679, 1.151, 5.157], [5.852, 1.396, 5.017], [6.324, 9.587, 8.908], [11.103, 9.114, 10.281], [0.307, 9.26, 1.676], [7.611, 4.548, 9.05], [8.457, 11.238, 9.417], [8.383, 2.281, 4.81], [6.335, 0.904, 0.256], [5.163, 5.401, 8.259], [1.624, 0.877, 8.611], [5.28, 6.136, 5.0], [0.732, 3.208, 7.879], [6.697, 0.596, 7.628], [8.242, 2.291, 9.362], [3.484, 5.048, 0.476], [0.84, 7.758, 6.034], [0.495, 5.013, 11.044], [4.171, 3.591, 2.461], [2.901, 1.651, 2.832], [8.701, 8.468, 3.191], [0.446, 2.46, 10.362], [10.9, 3.193, 1.397], [8.279, 9.863, 7.192], [7.194, 5.115, 6.486], [9.128, 9.369, 0.731], [0.079, 9.613, 7.746], [1.843, 7.037, 0.651], [5.798, 5.58, 1.6], [4.892, 7.705, 2.911], [9.521, 7.889, 8.463], [6.873, 1.733, 2.679], [8.962, 7.773, 5.823], [0.33, 0.082, 3.253], [7.769, 6.142, 4.136], [6.936, 7.985, 1.267], [4.733, 7.97, 8.203], [10.492, 7.163, 0.599], [3.157, 6.467, 9.638], [2.245, 10.911, 1.398], [6.004, 3.106, 7.435], [7.021, 7.64, 7.713], [4.007, 8.493, 5.232], [0.724, 7.181, 8.569], [6.614, 8.397, 4.782], [2.784, 10.064, 9.416], [2.839, 6.343, 7.142], [4.984, 1.686, 9.355], [10.177, 3.43, 6.419], [3.733, 1.486, 0.309], [9.485, 3.977, 10.444], [2.245, 9.577, 3.606], [4.476, 7.497, 0.365], [5.508, 3.394, 0.123]], "Si": [[6.497, 4.581, 7.85], [6.366, 0.447, 1.824], [8.475, 8.256, 7.291], [0.427, 1.943, 8.838], [5.174, 7.68, 4.498], [8.002, 9.063, 1.837], [3.22, 6.557, 11.223], [8.07, 7.71, 4.47], [3.996, 6.531, 8.272], [5.17, 1.872, 10.932], [3.446, 0.657, 1.669], [10.929, 3.639, 11.119], [5.555, 7.198, 1.531], [5.496, 1.647, 7.831], [9.946, 2.592, 5.051], [10.601, 8.769, 0.499], [6.665, 5.265, 4.962], [3.136, 9.821, 4.946], [7.423, 10.636, 8.328], [11.012, 8.444, 8.819], [6.886, 2.309, 4.194], [1.264, 10.249, 2.495], [0.253, 3.968, 2.69], [1.23, 6.599, 7.126], [0.659, 9.365, 6.257], [4.774, 4.387, 1.184], [0.469, 6.199, 0.87]]}}, "notes_on_the_results": {"known_limit": "Over the 6 cells of amorphous Si₇₉B₂₁ oxide, 3 of the 44 B atoms have only two neighbours. The learned potential's fast quench often leaves such atoms, so boron's coordination here, and the properties that depend on it, needn't be a real glass's."}, "run_times": ["melt and quench on the learned potential PET-MAD-S 1.6 (with VASP's single points, to correct its pressure), 6 runs (96 to 104 atoms): 4,156 to 9,091 s each on 4 vCPUs (AMD EPYC, Intel Xeon).", "r²SCAN+rVV10 relaxation in VASP, 6 runs (96 to 104 atoms): 273 to 1,172 s each on 16 vCPUs (AMD EPYC, Intel Xeon).", "r²SCAN response to a field in VASP, 4 runs (96 to 101 atoms): 721 to 2,018 s each on 16 vCPUs (AMD EPYC, Intel Xeon).", "r²SCAN response to a field in VASP (again, by damped steps, as the Born charges had missed their sum rule), 3 runs (96 to 101 atoms): 879 to 1,903 s each on 16 vCPUs (AMD EPYC, Intel Xeon).", "r²SCAN+rVV10 force constants in VASP, 4 runs (96 to 101 atoms): 388 to 584 s each on 16 vCPUs (AMD EPYC, Intel Xeon).", "r²SCAN+rVV10 elastic constants in VASP, 6 runs (96 to 104 atoms): 499 to 1,132 s each on 16 vCPUs (AMD EPYC, Intel Xeon).", "HSE06 levels in VASP, 4 runs (96 to 101 atoms): 123 to 170 s each on 16 vCPUs (AMD EPYC, Intel Xeon).", "r²SCAN optical spectrum in VASP, 4 runs (96 to 101 atoms): 398 to 609 s each on 16 vCPUs (AMD EPYC)."]}